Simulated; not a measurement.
{"title": "Br₂ breaking the Si–Si back bond of (*Si)₃SiCl, on Si(111), with one Cl on each top Si atom", "sort": "cleavage of a back bond", "process": "chemical etching, by neutral molecules or atoms in a vacuum, with no ions, light or solvent", "equation": "(*Si)₃SiCl + Br₂(g) → (*Si)₂SiBrCl + *SiBr", "notation": "A star marks an atom that is bound to the rest of the solid, a dot a dangling bond, and (g) one molecule or atom in the gas.", "surface": "Si(111), with one Cl on each top Si atom.", "molecules": ["Br₂, bromine"], "series": [{"series": "A molecule breaks one of a surface atom's bonds (the proton's relay: none; the surface: Si(111), with one Cl on each top Si atom; the site: 1; the bond: to *Si (a back bond); the atom's end groups: Cl; the atom's bonds to the solid: 3)", "what_changes": "the etchant", "here": "Br₂"}, {"series": "A molecule breaks one of a surface atom's bonds (the etchant: Br₂; the proton's relay: none; the atom's end groups: Cl; the atom's bonds to the solid: 3; the kind of bond: one to the solid)", "what_changes": "the surface and its site", "here": "Si(111), with one Cl on each top Si atom; site 1; (*Si)₃SiCl; bond to *Si (a back bond)"}, {"series": "A molecule breaks one of a surface atom's bonds (the etchant: Br₂; the proton's relay: none; the surface: Si(111), with one Cl on each top Si atom; the site: 1; the atom's end groups at first: Cl; the kind of bond: one to the solid; the earlier steps' gas: Cl₂)", "what_changes": "the number of earlier steps on that atom", "here": "0, (*Si)₃SiCl, bond to *Si (a back bond)"}], "method": {"slab": "The slab was cut from the bulk crystal, with 3 bilayers and an H-capped back. The lowest bilayer and its H are held. For this record DFT relaxed all but the 27 held atoms of the slab's 72 (Si₅₄H₉Cl₉), in a periodic cell of 11.53 by 11.53 Å at 120° (1.15 nm²) that is 30 Å high.", "dft": "Plane-wave PAW DFT, with a cutoff of 510 eV (around which the plane waves fade out), a 2×2 mesh of k-points shifted from Γ by 0.5 and 0.5 of a step, Gaussian smearing of 0.01 eV and a dipole correction. Each gas is one molecule in a box, at the same cutoff. Structures were converged on r²SCAN+rVV10's own forces, to 0.03 eV/Å unless a doubt says otherwise, by our optimiser, in which a learned potential only chooses the next point. Each energy is then a single point with a search for lower electronic states, magnetic ones included. The values in HSE06-D3(BJ), rev-vdW-DF2, RPBE and ωB97M-V are such single points on r²SCAN+rVV10's structures, and not those methods' own minima or saddles. RPBE has no dispersion term, so can put a state that dispersion binds, as it does a large adsorbed molecule, far too high.", "search": "Paths were searched with the potential PET-MAD (PET-MAD-S 1.6, learned from r²SCAN without spin), with D3(BJ) added. From 3 choices of reacting atoms it relaxed 80 poses with the bonds half made, tried to climb from 5 of them to saddles, and drove the bonds from 26 other starts, and found 0 paths. One of the lowest paths was then tried in DFT. A path, or another reaction altogether, may exist. Beside those counts, a second search from 25 new starts, with another learned potential, offered DFT one further path. Paths that begin after some other reaction were refused. That was so for 21 of the first search's tries, so another reaction may come first. Products with no other broken bond were also sought from every side of the bond. In a further try DFT started again from 1 saddle of earlier searches, with the product at any like bond now counting. Of 1 start, none gave the step's new bonds with no other change, and 1 took the etchant to another atom or bond.", "zero_point_terms": "They are harmonic, from the vibrations of 10 atoms at and around the reacting bonds, with all the others held.", "warnings": "The optimiser's points go through the program's interface for dynamics, which can warn of a trajectory's energy whenever the search jumps to an unrelated structure. A real change of electronic state at a given structure shows against its single point, and is then listed as a doubt."}, "known_errors": ["Where 17 saddles from the same search were set against experiments, mostly for small molecules on silicon and metals, r²SCAN+rVV10's energy from the gas was off by 0.38 eV on average (70% of their mean size), and too low in 16. Against seven measured activation energies of eliminations from silanes, halodisilanes and germanes in the gas, r²SCAN+rVV10 with zero-point terms was off by 0.18 eV on average (8%), and missed our mark on the changes between like reactions (0.28 eV off, or about 100% of their mean size). On those molecules ωB97M-V (7%) and CCSD(T) (5%) met our marks. The highest step of one atom's removal didn't predict the measured activation energies of eight whole etches of Si and SiO₂, and missed our mark. Three of those, all by halogens or their atoms, had a stage for which no path to a stable product was found, and the other five were off by 0.8 eV on average (about 80%).", "In a random 44 steps with a whole barrier, a harder search from another seed moved that by a mean 0.04 eV (3%), and lowered no highest saddle by over 0.05 eV, but in two it found only a barrier 0.3 or 0.5 eV (5 or 48%) higher. Of eight with a partial or stray path, it lowered one by 1.05 eV (75% of those barriers' mean). Of 11 with no barrier, it gave a saddle in one. ", "Energies are electronic ones, extrapolated to no smearing, with no zero-point, thermal or entropy terms and no spin–orbit coupling. They hold for this slab and coverage, and the slab's size wasn't varied for this case."], "doubts": ["In this step both of the molecule's halves form new bonds. A step in which one atom is taken and the rest escapes as a radical wasn't searched, and may be easier.", "Some of these results are doubtful; see the notes after them."], "reacting_bonds": {"mechanism_searched": "The reacting Si atom gains Br, and the Si atom from which it parts gains Br.", "where_the_product's_search_began": "directly", "bonds_to_form": ["Si46–Br73", "Si45–Br74"], "bonds_to_break": ["Br73–Br74", "Si46–Si45"]}, "outcome": "No path for this step was found, so the barrier is unknown. The search ended thus: “A fragment took another site first.” The product is the lowest that a separate search with the potential found, relaxed by DFT. That was the first search's, and a lower one was then found.", "values": [{"quantity": "barrier", "definition": "No path was found.", "eV": null}, {"quantity": "adsorption energy", "definition": "The energy of the adsorbed complex less that of the reactants apart. It's negative where the gas binds, before it reacts. Only places near the reacting sites were searched.", "eV": {"r²SCAN+rVV10": -0.2, "HSE06-D3(BJ)": -0.25, "rev-vdW-DF2": -0.18, "RPBE": 0.11, "ωB97M-V": -0.22}, "agreement": "The slab's 4 methods with dispersion agree on the sign, and span 0.07 eV, or 35% of r²SCAN+rVV10's value. RPBE, without dispersion, has the opposite sign to r²SCAN+rVV10.", "zero_point_term_to_add_eV": {"r²SCAN+rVV10": 0.01}}, {"quantity": "reaction energy, with further reactions", "definition": "The energy of the surface after the step less that of the reactants apart. It's negative where the step releases energy. It isn't that of the equation as written, since other bonds have changed too (in the surface after the step, Si30–Si45 parted).", "eV": {"r²SCAN+rVV10": 2.75, "HSE06-D3(BJ)": 2.67, "rev-vdW-DF2": 2.68, "RPBE": 4.34, "ωB97M-V": 2.52}, "agreement": "The slab's 4 methods with dispersion agree on the sign, and span 0.23 eV, or 8% of r²SCAN+rVV10's value. RPBE, without dispersion, has the same sign as r²SCAN+rVV10.", "zero_point_term_to_add_eV": {"r²SCAN+rVV10": 0.02}}, {"quantity": "reaction energy to the lowest product found", "definition": "The same equation's energy, to the lowest product of a separate search over sites and conformers, which a learned potential proposed and DFT relaxed. No path to that product was calculated. This case's series take this value. Its route or site: directly. In it Si37 is bonded to Br74, Si50, Si49 and Si31; Si46 is bonded to Cl64, Br73, Si45, Si43 and Br74; Br73 is bonded to Si46; Br74 is bonded to Si37, Si46, Si45, Si31 and Si43. In the lowest product Br74 lies 2.3 Å under Si46, where it may not get directly from the gas.", "eV": {"r²SCAN+rVV10": 2.41, "HSE06-D3(BJ)": 2.11, "rev-vdW-DF2": 2.35, "RPBE": 3.84, "ωB97M-V": 2.29}, "agreement": "The slab's 4 methods with dispersion agree on the sign, and span 0.30 eV, or 12% of r²SCAN+rVV10's value. RPBE, without dispersion, has the same sign as r²SCAN+rVV10."}], "states": {"about": "All of these are r²SCAN+rVV10's, unless a key names another method. An atom's number is its place in the cell, and a bonded neighbour is any atom within about 1.3 times the sum of the covalent radii, which at a saddle can be a mere contact. Energies count from the surface before the step, with any arriving gas far away. Bader's charges are left out where their basins were doubtful, and on a slab with covalent bonds between like atoms, where their signs can mislead. Löwdin's are on another scale, and are too positive by the electrons that their orbitals miss, as their mean shows. A slab's gap and edges are those of the whole thin slab at its k-points, surface states and underside included, so they aren't the material's own. Those points omit Γ, so they can overstate even the slab's gap, and serve only to compare states. Where a molecule has no bound empty level, its LUMO is a state of its box. The dipole is the whole cell's, and is positive where its positive end is on top.", "in_order": [{"state": "the surface before the step", "is": "a minimum", "lengths_Å": {"Si46–Si45": 2.35}, "bonded_neighbours_Å": {"Si45": "Si54 2.35, Si46 2.35, Si48 2.35, Si30 2.36", "Si46": "Cl64 2.06, Si45 2.35, Si37 2.35, Si43 2.35"}, "loewdin_charges_e": {"Si45": -0.03, "Si46": 0.4, "mean of all atoms": 0.05}, "gap_eV": {"r²SCAN+rVV10": 1.32, "HSE06-D3(BJ)": 1.75}, "band_edges_from_the_vacuum_eV": {"r²SCAN+rVV10": {"highest_filled": -6.04, "lowest_empty": -4.72}, "HSE06-D3(BJ)": {"highest_filled": -6.37, "lowest_empty": -4.61}}, "dipole_e_Å": -0.7}, {"state": "the arriving gas", "is": "a molecule of Br₂", "lengths_Å": {"Br73–Br74": 2.29}, "bonded_neighbours_Å": {"Br73": "Br74 2.29", "Br74": "Br73 2.29"}, "loewdin_charges_e": {"Br73": 0.03, "Br74": 0.03, "mean of all atoms": 0.03}, "homo_lumo_gap_eV": {"r²SCAN+rVV10": 2.65, "HSE06-D3(BJ)": 3.71}}, {"state": "the adsorbed complex", "is": "a minimum off the path, the lowest that was found with the gas whole, which may lie at another site", "energy_eV": -0.2, "lengths_Å": {"Br73–Br74": 2.29, "Br73–Cl68": 3.8, "Br73–Cl67": 3.81}, "bonded_neighbours_Å": {"Cl67": "Si49 2.06", "Cl68": "Si50 2.06", "Br73": "Br74 2.29", "Br74": "Br73 2.29"}, "loewdin_charges_e": {"Cl67": -0.19, "Cl68": -0.2, "Br73": 0.04, "Br74": 0.04, "mean of all atoms": 0.05}, "gap_eV": {"r²SCAN+rVV10": 1.32, "HSE06-D3(BJ)": 1.75}, "dipole_e_Å": -0.71}, {"state": "the surface after the step", "is": "a minimum", "energy_eV": 2.75, "lengths_Å": {"Si46–Br73": 2.37, "Si45–Br74": 2.25, "Br73–Br74": 3.28, "Si46–Si45": 3.83}, "bonded_neighbours_Å": {"Si45": "Br74 2.25, Br73 2.30, Si48 2.30, Si54 2.30", "Si46": "Cl64 2.07, Si43 2.33, Si37 2.34, Br73 2.37", "Br73": "Si45 2.30, Si46 2.37", "Br74": "Si45 2.25"}, "loewdin_charges_e": {"Si45": 0.44, "Si46": 0.54, "Br73": 0.14, "Br74": -0.14, "mean of all atoms": 0.05}, "gap_eV": {"r²SCAN+rVV10": 1.35, "HSE06-D3(BJ)": 1.77}, "band_edges_from_the_vacuum_eV": {"r²SCAN+rVV10": {"highest_filled": -5.58, "lowest_empty": -4.22}, "HSE06-D3(BJ)": {"highest_filled": -5.86, "lowest_empty": -4.09}}, "dipole_e_Å": -0.3, "other_bonds_since_the_reactants": "Si45–Br73 formed, and Si30–Si45 parted"}]}, "structures": {"about": "Positions in Å of the reacting groups and the atoms that hold them, with the vacuum along +z. The minima and saddles are r²SCAN+rVV10's. The slab is periodic in its plane, so two bonded atoms may be printed a cell apart.", "the surface before the step": "Si30 3.84 2.22 11.41; Si37 5.77 5.55 13.77; Si43 1.92 5.55 13.77; Si45 3.84 2.22 13.77; Si46 3.84 4.44 14.54; Si48 5.77 1.11 14.54; Si54 1.92 1.11 14.54; Cl64 3.85 4.44 16.60", "the surface after the step": "Si30 3.85 2.20 11.75; Si37 5.79 5.58 13.74; Si43 1.90 5.58 13.74; Si45 3.84 1.31 15.44; Si46 3.84 5.10 14.94; Si48 5.99 0.98 14.66; Si54 1.70 0.98 14.66; Cl64 3.84 6.27 16.64; Br73 3.84 3.34 16.52; Br74 3.85 0.18 17.39"}, "notes_on_the_results": {"doubts": ["By the surface after the step, Si30–Si45 parted too. The equation doesn't show that, and the energies include it.", "In the surface after the step Br73 bridges Si45 and Si46, which the equation doesn't show."]}, "run_times": ["search for the step's paths with the learned potential PET-MAD and D3(BJ), 2 runs (74 atoms): 1,873 to 2,377 s each on 16 vCPUs (AMD EPYC, Intel Xeon).", "starts for a second search with the learned potential PET-MAD and D3(BJ), 2 runs (74 atoms): 129 to 198 s each on 8 vCPUs (AMD EPYC).", "searches for saddles and their ends with a learned potential, and not DFT, 2 runs (74 atoms): 40 to 119 s each on one shared H100.", "single points on a second search's paths with the learned potential PET-MAD and D3(BJ), 2 runs (74 atoms): 24 to 50 s each on 4 vCPUs (AMD EPYC).", "r²SCAN+rVV10 relaxation, with the learned potential PET-MAD choosing the steps, 11 runs (72 to 74 atoms): 45 to 1,547 s each on 16 vCPUs (AMD EPYC, AMD EPYC 9755, Intel Xeon, Intel Xeon 6975P-C).", "r²SCAN+rVV10 single point, with a search for lower electronic states, 18 runs (72 to 74 atoms): 55 to 1,711 s each on 16 vCPUs (AMD EPYC, Intel Xeon).", "r²SCAN+rVV10 relaxation of a molecule in the DFT code, with the learned potential PET-MAD choosing the steps (2 atoms): 9 s on 8 vCPUs (AMD EPYC).", "r²SCAN+rVV10 single point of a molecule in the DFT code, with a search for lower electronic states (2 atoms): 12 s on 8 vCPUs (AMD EPYC).", "r²SCAN+rVV10 search for saddles and their ends in the DFT code, with the learned potential PET-MAD choosing the steps, 3 runs (74 atoms): 1,057 to 33,095 s each on 16 vCPUs (AMD EPYC, AMD EPYC 9755, Intel Xeon).", "search for the lowest product with the learned potential PET-MAD and D3(BJ) (74 atoms): 282 s on 16 vCPUs (AMD EPYC).", "rev-vdW-DF2 single point of a molecule in the DFT code, with a search for lower electronic states (2 atoms): 9 s on 8 vCPUs (AMD EPYC).", "RPBE single point of a molecule in the DFT code, with a search for lower electronic states (2 atoms): 5 s on 8 vCPUs (AMD EPYC).", "HSE06-D3(BJ) single point of a molecule in the DFT code, with a search for lower electronic states (2 atoms): 8 s on 8 vCPUs (AMD EPYC).", "ωB97M-V single point of a molecule in the DFT code, with a search for lower electronic states (2 atoms): 19 s on 8 vCPUs (AMD EPYC).", "rev-vdW-DF2 single point, with a search for lower electronic states, 5 runs (72 to 74 atoms): 45 to 104 s each on 16 vCPUs (AMD EPYC, AMD EPYC 9755, Intel Xeon).", "RPBE single point, with a search for lower electronic states, 5 runs (72 to 74 atoms): 41 to 230 s each on 16 vCPUs (AMD EPYC, Intel Xeon).", "HSE06-D3(BJ) single point, with a search for lower electronic states, 2 runs (72 atoms): 16 to 24 s each on one H200.", "ωB97M-V single point, with a search for lower electronic states, 3 runs (72 to 74 atoms): 2,111 to 2,849 s each on 16 vCPUs (AMD EPYC 9755, Intel Xeon).", "HSE06-D3(BJ) single point, with a search for lower electronic states, 2 runs (74 atoms): 372 to 510 s each on 16 vCPUs (Intel Xeon, Intel Xeon 6975P-C).", "r²SCAN+rVV10 force constants by finite differences in the DFT code, 7 runs (72 to 74 atoms): 270 to 1,027 s each on 16 vCPUs (AMD EPYC, Intel Xeon).", "r²SCAN+rVV10 force constants by finite differences in the DFT code (2 atoms): 21 s on 8 vCPUs (AMD EPYC).", "rev-vdW-DF2 single points on 3 structures in the DFT code, with a search for lower electronic states (74 atoms): 694 s on 16 vCPUs (Intel Xeon).", "RPBE single points on 3 structures in the DFT code, with a search for lower electronic states (74 atoms): 555 s on 16 vCPUs (Intel Xeon).", "HSE06-D3(BJ) single points on 3 structures in the DFT code, with a search for lower electronic states (74 atoms): 59 s on one H100.", "single points of a molecule or a capped cluster in HSE06-D3(BJ), ωB97M-V, r²SCAN+rVV10, in a triple-zeta basis, in the DFT code, 3 runs (2 to 25 atoms): 4 to 70 s each on 8 vCPUs (AMD EPYC, Intel Xeon).", "CCSD(T) of a molecule or a capped cluster in a triple-zeta basis, with MP2 in a quadruple-zeta one, in the DFT code (23 atoms): 245 s on 16 vCPUs (Intel Xeon).", "CCSD(T) of a molecule or a capped cluster in a triple-zeta basis, with MP2 in a quadruple-zeta one, in the DFT code (2 atoms): 5 s on 8 vCPUs (AMD EPYC).", "CCSD(T) of a molecule or a capped cluster in a triple-zeta basis, with MP2 in a quadruple-zeta one, in the DFT code (25 atoms): 123 s on 32 vCPUs (AMD EPYC).", "search for open lines to the bond with the learned potential PET-MAD and D3(BJ) (74 atoms): 350 s on 16 vCPUs (AMD EPYC).", "r²SCAN+rVV10 search for a direct attack in the DFT code, with the learned potential PET-MAD choosing the steps (74 atoms): 472 s on 16 vCPUs (Intel Xeon).", "search for an intact product with the learned potential PET-MAD and D3(BJ) (74 atoms): 264 s on 16 vCPUs (AMD EPYC).", "HSE06-D3(BJ) single point, with a search for lower electronic states (74 atoms): 15 s on one H100.", "ωB97M-V single point, with a search for lower electronic states (74 atoms): 44 s on one H100."]}